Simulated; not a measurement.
{"formula": "CaCrF5", "space_group": "P2_12_12_1", "property": "relaxed structure and formation energy", "method": {"name": "r²SCAN+U (U = 1 eV on Cr)", "program": "dft", "known_error": "On oxides and halides with a U in our tests, it missed measured formation enthalpies by 0.03 eV per atom and volumes by 1% on average. Its competing phases and elements may have used any of our builds. Put on one zero, their energies agreed within 0.13 meV per atom in nine of ten, but about one magnetic run in fifty ended in another state."}, "notes": ["DFT took every step of the relaxation. No distortion of lower symmetry was looked for, except any that an order of spins or orbitals brings, so the crystal may be unstable against one.", "The hull is built from a list of measured and predicted phases of these elements, in the same method. Most of those were relaxed by a learned potential and then loosely by DFT, which in a few left the potential's cell as it was.", "The energies of the metals with a U, and of O₂, F₂ and Cl₂, each have a shift that is fitted to measured formation enthalpies.", "In our tests on fluorides of Cr and Co, the method favoured the metal's higher valence by about 0.2 eV per metal atom, which bears on the energy above the hull.", "A label such as F1 counts that element's sites, in the structure's order.", "The formation energy is relative to fcc Ca, Cr's fitted energy and F₂'s fitted energy.", "In our tests on five chlorides and bromides, the gap in r²SCAN with a U was up to 1.5 eV too narrow. We have tested no fluoride, whose gap may be several eV too narrow.", "r²SCAN+U can choose the wrong magnetic order, or give one to a crystal that really has none."], "caution": "Some of these results are doubtful; see the notes after them.", "values": {"formation_energy_eV_per_atom": -3.54, "energy_above_hull_meV_per_atom": 25, "band_gap_eV": 3.51, "gap_is_direct": false, "least_direct_gap_eV": 3.56, "density_g_per_cm3": 3.47, "volume_Å3_per_atom": 12.79, "magnetic_order": "ferromagnetic", "kind_of_order_is_decided_in_this_method": false, "net_moment_μB_per_formula_unit": 3.0, "dimensions_of_bonding": 3, "is_polar": false, "nearest_neighbours_Å": {"Cr–F": 1.86, "Ca–F": 2.17}, "neighbours": {"Ca": "7 F at 2.17 to 2.54 Å [1 more F at 3.18 Å]", "Cr": "6 F at 1.86 to 1.97 Å [CrF₆ octahedron, angles 84 to 95°]", "F1 and F5": "1 Cr at 1.86 to 1.87 Å and 1 Ca at 2.17 to 2.19 Å", "F2 and F3": "1 Cr at 1.91 Å and 2 Ca at 2.32 to 2.45 Å", "F4": "2 Cr at 1.95 and 1.97 Å (133° apart) and 1 Ca at 2.54 Å"}, "shortest_distances_of_other_pairs_Å": {"Ca–Cr": 3.32, "Cr–Cr": 3.61}, "lowest_mixture_of_other_formulas": [{"formula": "CrF3", "space_group": "R-3c", "share_of_atoms": 0.571, "formation_energy_eV_per_atom": -3.044, "structure_is_from": "the Materials Project"}, {"formula": "CaF2", "space_group": "Fm-3m", "share_of_atoms": 0.429, "formation_energy_eV_per_atom": -4.259, "structure_is_from": "the Materials Project"}], "energy_above_that_mixture_meV_per_atom": 25}, "measured": ["Measured on CaCrF5 (C2/c): volume 14.11 Å³/atom (diffraction)."], "structure": {"cell": {"a": 4.831, "b": 5.404, "c": 13.719}, "sites": [["Ca", "4a", 0.2425, 0.147, 0.3332], ["Cr", "4a", 0.1767, 0.8232, 0.5932], ["F", "4a", 0.0226, 0.6119, 0.9316], ["F", "4a", 0.0369, 0.2477, 0.7934], ["F", "4a", 0.07, 1.0038, 0.1761], ["F", "4a", 0.1064, 0.1245, 0.9749], ["F", "4a", 0.142, 0.4747, 0.1217]], "relaxed_in": "r²SCAN+U (U = 1 eV on Cr)", "before_relaxation": {"source": "a guess, made by putting other elements into another crystal's structure, and relaxing or resizing it with learned potentials", "space_group": "P2_12_12_1", "cell": {"a": 4.862, "b": 5.572, "c": 13.466}, "sites": [["Ca", "4a", 0.2417, 0.1378, 0.3364], ["Cr", "4a", 0.175, 0.8276, 0.5943], ["F", "4a", 0.0242, 0.6078, 0.9309], ["F", "4a", 0.0348, 0.2461, 0.7907], ["F", "4a", 0.0734, 0.9982, 0.1766], ["F", "4a", 0.1034, 0.1223, 0.9748], ["F", "4a", 0.1399, 0.4593, 0.1218]]}}, "notes_on_the_results": {"notes": ["The lowest orders that were compared lie within 1 meV per magnetic atom of each other, so in this method the crystal would order only below about 10 K, if at all, unless other pairs of spins couple more strongly.", "Through its 7 F, Ca shares edges with 2 Cr, and corners with 4 Ca and 4 Cr. Through its 6 F, Cr shares edges with 2 Ca, and corners with 4 Ca and 2 Cr (Cr–F–Cr 133°).", "Started from a learned potential's guess instead, DFT ends with 28 of the 28 atoms over 0.15 Å from the places that are given, by up to 0.85 Å for F, in a cell that is strained by up to 4%, and with other spins. That is 67 meV higher for all 28 atoms together.", "Another structure of this formula, a measured one (COD 1525475) in space group C2/c, lies 18 meV per atom below the crystal. That structure has a formation energy of −3.557 eV per atom and 14.1 Å³ per atom, and is listed with 14 atoms in its primitive cell. On its own mesh of k-points, that structure's gap is 3.4 eV in r²SCAN+U (a full calculation may find another magnetic order, and a gap that differs by about 1 eV).", "The relaxed crystal is itself among the listed phases, one built by analogy with a form of BaCrF₅.", "The magnetic order is undecided, since the lowest states are too close to rank with confidence.", "Occupations of the d shells' natural orbitals, out of 1 for each spin, with U = 1 eV on Cr: Cr, majority 0.98, 0.97 × 2, 0.25, 0.23 and minority 0.21, 0.18, 0.09 × 2, 0.08.", "The band gap is indirect, from the zone-boundary point k = (0.5, 0.5, 0) to Γ. Both edges of the gap belong to the majority spin. The least direct gap within one spin lies at a point near k = (0, 0.44, 0). Here k is in the reciprocal axes of the conventional cell."]}, "run_times": {"relaxation_and_ground_state": ["The learned potential PET-OMat, first guess at the structure, which DFT may not use (28 atoms): 12 s on 4 vCPUs (AMD EPYC).", "r²SCAN+U single point, 17 runs (28 atoms): from 14 s (18 k-points, light settings) to 71 s (32 k-points, spin-polarised) on 4 vCPUs (Intel Xeon), summing to 10 min.", "r²SCAN+U single point, 17 runs (spin-polarised): from 14 s (56 atoms, 8 k-points, light settings) to 79 s (28 atoms, 100 k-points) on 16 vCPUs (Intel Xeon), summing to 7.2 min.", "r²SCAN+U relaxation, 14 runs (spin-polarised): from 23 s (28 atoms, 32 k-points, 2 steps) to 3.3 min (56 atoms, 60 k-points, 2 steps) on 16 vCPUs (Intel Xeon), summing to 17 min.", "r²SCAN+U single point with band energies, 2 runs (28 atoms, 100 k-points, spin-polarised): 58 s (bands at 29 k-points) and 1.7 min (bands at 77 k-points) on 16 vCPUs (Intel Xeon).", "Together these used 7.9 vCPU-hours."]}}